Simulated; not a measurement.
{"formula": "Ti2Sn", "space_group": "P6_3/mmc", "property": "a calculation that gave no result", "of": {"calculation": "a core-hole calculation", "settings": {"element": "Sn", "functional": "hse06"}}, "method": {"name": "a core-hole calculation in HSE06, for the crystal as relaxed in r²SCAN", "program": "dft"}, "notes": ["The remaining notes are on the crystal's structure and ground state.", "A real form can lie above another if it is made at high pressure or temperature. DFT can also misrank two forms, as r²SCAN puts rutile above anatase, and hcp Co above bcc."], "caution": "The crystal's structure or ground state is in some doubt; see the notes after the results.", "structure": {"cell": {"a": 4.734, "c": 5.626}, "sites": [["Ti", "2a", 0, 0, 0], ["Ti", "2c", "1/3", "2/3", 0.25], ["Sn", "2d", "1/3", "2/3", 0.75]], "relaxed_in": "r²SCAN", "starting_structure": "a measured one from the Crystallography Open Database"}, "ground_state": {"method": "r²SCAN", "program": "dft", "energy_above_hull_meV_per_atom": 14, "magnetic_order": "none"}, "notes_on_the_results": {"notes": ["The DFT code gave no binding energy, since with the hole the supercell's moments or occupations changed by more than it allows for a hole.", "The remaining notes are on the crystal's structure and ground state.", "The crystal lies 14 meV per atom above another structure of this formula, one from Alexandria in space group Pnma."]}, "run_times": {"this_calculation": ["HSE06 single point (6 atoms, 384 k-points): 37 s on 16 vCPUs (AMD EPYC).", "HSE06 ΔSCF core-level binding energy from a ground state and a spin-polarised core-hole run, with its final state rejected (48 atoms, 48 k-points): 2.2 h on 32 vCPUs (Intel Xeon).", "Together these used 69 vCPU-hours."]}}